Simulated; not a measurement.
{"formula": "C18H17BrO2S", "space_group": "P-1", "property": "relaxed structure and formation energy", "method": {"name": "r²SCAN+rVV10", "program": "dft", "known_error": "On molecular and organic crystals with hydrogen in our tests, none with a Hubbard U, it put 14 formation energies 0.1 eV per atom below their measured enthalpies, and made volumes 5% too small, on average. Its competing phases and elements may have used any of our builds. Put on one zero, their energies agreed within 0.13 meV per atom in nine of ten, but about one magnetic run in fifty ended in another state."}, "notes": ["The hull is built from a list of measured and predicted phases of these elements, in the same method. Most of those were relaxed by a learned potential and then loosely by DFT, which in a few left the potential's cell as it was.", "The formation energy leaves out zero-point energy, which matters with so much hydrogen.", "The cohesive energy is relative to free atoms, and not to free molecules.", "An organic compound can lie far above the hull and still keep, since its bonds change only over high barriers.", "The groups are judged by their atoms' distances, and leave out bonds to metals.", "A label such as C1 counts that element's sites, in the structure's order.", "The formation energy is relative to graphite, H₂ molecules, O₂ molecules, orthorhombic S₈ and solid Br₂.", "Our list of phases has no other structure of this formula, so none was compared.", "In a crystal of molecules, the gap in r²SCAN+rVV10 was typically 35 to 45% narrower than by G₀W₀ in our tests."], "values": {"formation_energy_eV_per_atom": -0.097, "energy_above_hull_meV_per_atom": 193, "cohesive_energy_eV_per_atom": 4.94, "band_gap_eV": 3.77, "gap_is_direct": false, "least_direct_gap_eV": 3.79, "density_g_per_cm3": 1.64, "volume_Å3_per_atom": 9.77, "magnetic_order": "none", "covalent_groups_of_non_metals_per_formula_unit": {"C18H17BrO2S": 1}, "dimensions_of_bonding": 0, "is_polar": false, "nearest_neighbours_Å": {"C–H": 1.08, "C–O": 1.36, "C–C": 1.37, "O–S": 1.5, "C–Br": 1.91}, "neighbours": {"C1, C5, C10, C14 and C15": "1 H at 1.08 to 1.09 Å and 2 C at 1.38 to 1.40 Å (C–C–C 117 to 121°)", "C2": "2 C at 1.40 and 1.41 Å (125° apart) and 1 Br at 1.91 Å", "C3, C8, C12 and C13": "3 C at 1.39 to 1.50 Å", "C4 and C11": "1 O at 1.36 to 1.37 Å and 2 C at 1.37 to 1.47 Å", "C6 and C9": "2 C at 1.37 to 1.45 Å (107 to 122° apart) and 1 S at 1.76 to 1.80 Å", "C7, C16, C17 and C18": "3 H at 1.09 to 1.10 Å and 1 C at 1.47 to 1.50 Å", "H1, H2, H3, H4, H5, H6, H7, H8, H9, H10, H11, H12, H13, H14, H15, H16 and H17": "1 C at 1.08 to 1.10 Å", "O1": "2 C at 1.36 and 1.37 Å (107° apart)", "O2": "1 S at 1.50 Å", "S": "1 O at 1.50 Å and 2 C at 1.76 and 1.80 Å", "Br": "1 C at 1.91 Å"}, "lowest_mixture_of_other_formulas": [{"formula": "CH4", "space_group": "I-43m", "share_of_atoms": 0.385, "formation_energy_eV_per_atom": -0.258, "structure_is_from": "the Materials Project"}, {"formula": "C", "share_of_atoms": 0.385}, {"formula": "(H3O)Br·2H2O", "space_group": "Cc", "share_of_atoms": 0.141, "formation_energy_eV_per_atom": -0.978, "structure_is_from": "the Materials Project"}, {"formula": "(H3O)Br", "space_group": "R3m", "share_of_atoms": 0.064, "formation_energy_eV_per_atom": -0.827, "structure_is_from": "the Materials Project"}, {"formula": "S", "share_of_atoms": 0.026}], "energy_above_that_mixture_meV_per_atom": 193}, "structure": {"cell": {"a": 6.063, "b": 10.932, "c": 12.661, "alpha": 69.9, "beta": 78.35, "gamma": 77.59}, "sites": [["C", "2i", 0.0037, 0.0741, 0.0985], ["C", "2i", 0.0127, 0.7621, 0.3923], ["C", "2i", 0.0316, 0.5953, 0.3102], ["C", "2i", 0.0736, 0.5793, 0.7135], ["C", "2i", 0.0843, 0.2778, 0.9552], ["C", "2i", 0.0831, 0.5052, 0.244], ["C", "2i", 0.1137, 0.6902, 0.7439], ["C", "2i", 0.1305, 0.6982, 0.3142], ["C", "2i", 0.1485, 0.6751, 0.0354], ["C", "2i", 0.1585, 0.15, 0.0215], ["C", "2i", 0.1607, 0.442, 0.613], ["C", "2i", 0.1883, 0.2708, 0.5342], ["C", "2i", 0.2288, 0.8763, 0.8888], ["C", "2i", 0.2741, 0.3787, 0.5358], ["C", "2i", 0.3046, 0.7503, 0.9585], ["C", "2i", 0.313, 0.194, 0.4564], ["C", "2i", 0.3515, 0.7311, 0.2429], ["C", "2i", 0.3901, 0.9564, 0.7993], ["H", "2i", 0.0241, 0.2852, 0.1932], ["H", "2i", 0.0625, 0.9752, 0.1509], ["H", "2i", 0.1268, 0.7768, 0.6684], ["H", "2i", 0.2054, 0.3388, 0.8978], ["H", "2i", 0.2037, 0.1882, 0.4001], ["H", "2i", 0.2729, 0.6631, 0.7803], ["H", "2i", 0.339, 0.1102, 0.0131], ["H", "2i", 0.3262, 0.8183, 0.1685], ["H", "2i", 0.3498, 0.9717, 0.7147], ["H", "2i", 0.3747, 0.0924, 0.5051], ["H", "2i", 0.3752, 0.0545, 0.8071], ["H", "2i", 0.4253, 0.4094, 0.4789], ["H", "2i", 0.441, 0.6496, 0.212], ["H", "2i", 0.4596, 0.752, 0.2918], ["H", "2i", 0.4589, 0.2391, 0.4047], ["H", "2i", 0.4845, 0.7093, 0.9528], ["H", "2i", 0.4331, 0.0915, 0.1972], ["O", "2i", 0.2225, 0.5488, 0.6265], ["O", "2i", 0.5014, 0.5065, 0.1214], ["S", "2i", 0.2569, 0.5083, 0.1141], ["Br", "2i", 0.1345, 0.9045, 0.4023]], "relaxed_in": "r²SCAN+rVV10", "before_relaxation": {"source": "a measured one from the Crystallography Open Database", "space_group": "P-1", "cell": {"a": 6.234, "b": 11.035, "c": 12.915, "alpha": 69.38, "beta": 76.42, "gamma": 76.8}, "sites": [["C", "2i", 0.0048, 0.08, 0.0977], ["C", "2i", 0.01, 0.7613, 0.3942], ["C", "2i", 0.0305, 0.5986, 0.3112], ["C", "2i", 0.0738, 0.5719, 0.7135], ["C", "2i", 0.0805, 0.282, 0.9549], ["C", "2i", 0.081, 0.51, 0.2444], ["C", "2i", 0.1146, 0.6806, 0.7445], ["C", "2i", 0.1265, 0.6993, 0.3156], ["C", "2i", 0.1482, 0.6745, 0.0355], ["C", "2i", 0.1551, 0.1568, 0.0214], ["C", "2i", 0.1601, 0.4382, 0.6121], ["C", "2i", 0.1889, 0.2713, 0.5327], ["C", "2i", 0.223, 0.8747, 0.8896], ["C", "2i", 0.2732, 0.3765, 0.5347], ["C", "2i", 0.2999, 0.7507, 0.9584], ["C", "2i", 0.314, 0.1958, 0.4534], ["C", "2i", 0.3457, 0.733, 0.2426], ["C", "2i", 0.3835, 0.9564, 0.8014], ["H", "2i", 0.0108, 0.2979, 0.1995], ["H", "2i", 0.0589, 0.9943, 0.1425], ["H", "2i", 0.1287, 0.7578, 0.6776], ["H", "2i", 0.1832, 0.3365, 0.9041], ["H", "2i", 0.2137, 0.1946, 0.4057], ["H", "2i", 0.253, 0.6538, 0.776], ["H", "2i", 0.3107, 0.1235, 0.0144], ["H", "2i", 0.3171, 0.811, 0.1782], ["H", "2i", 0.348, 0.9733, 0.7271], ["H", "2i", 0.3682, 0.1057, 0.4967], ["H", "2i", 0.3703, 0.0399, 0.815], ["H", "2i", 0.4036, 0.4046, 0.4846], ["H", "2i", 0.4253, 0.6592, 0.2159], ["H", "2i", 0.4372, 0.7506, 0.2863], ["H", "2i", 0.4413, 0.2381, 0.4062], ["H", "2i", 0.4557, 0.7183, 0.9526], ["H", "2i", 0.4634, 0.0908, 0.1953], ["O", "2i", 0.2224, 0.5429, 0.6256], ["O", "2i", 0.4933, 0.5117, 0.1208], ["S", "2i", 0.2569, 0.5108, 0.1157], ["Br", "2i", 0.1287, 0.9008, 0.404]]}}, "measured": ["Measured at 173 K: a = 6.234 Å, b = 11.035 Å, c = 12.915 Å, α = 69.38°, β = 76.42° and γ = 76.80° (Choi et al., Acta Crystallographica E, 2014; COD 2239216). The relaxed volume is 4.5% smaller. In the measured cell, the relaxed fractional coordinates put every atom but H within 0.11 Å of its measured place, and every H within 0.21 Å. A measured place of H is often rough, above all where it was found with X-rays, which hardly see H and put it too near the atom that it is bonded to."], "notes_on_the_results": {"notes": ["DFT reaches this structure both by itself and after a learned potential has taken the relaxation's first steps. No distortion of lower symmetry was looked for, except any that an order of spins or orbitals brings, so the crystal may be unstable against one.", "The strongest bonds, judged by their lengths, form separate C₁₈H₁₇O₂SBr groups, and the shortest contact between those is H–H at 2.06 Å. Between atoms other than H it is O–S at 3.09 Å.", "No moments survive from a start with parallel spins.", "The band gap is indirect, from the zone-boundary point k = (0.5, 0, 0) to the zone-boundary point k = (0.5, 0, 0.5). At their nearest, the two edges' k-points lie 0.27 Å⁻¹ apart. The least direct gap lies at the zone-boundary point k = (0.5, 0, 0). Here k is in the reciprocal axes of the conventional cell."]}, "run_times": {"relaxation_and_ground_state": ["The learned potential PET-MAD, first guess at the structure, which DFT may not use (78 atoms): 36 s on 4 vCPUs (Intel Xeon).", "r²SCAN+rVV10 single point, 2 runs (78 atoms, 12 k-points, spin-polarised): 14 to 16 s each on 16 vCPUs (AMD EPYC).", "r²SCAN+rVV10 relaxation, 5 runs (78 atoms): from 9 s (16 k-points, 2 steps) to 2.7 min (12 k-points, 16 steps) on 16 vCPUs, summing to 4.5 min.", "r²SCAN+rVV10 single point with band energies, 3 runs (78 atoms, 16 k-points): from 18 s (bands at 15 k-points) to 31 s (bands at 60 k-points) on 16 vCPUs (AMD EPYC), summing to 75 s.", "Together these used 1.7 vCPU-hours."]}}